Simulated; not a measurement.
{"formula": "BaCaZn2Ge2", "space_group": "P-3m1", "property": "relaxed structure and formation energy", "method": {"name": "r²SCAN", "program": "dft", "known_error": "On alloys and other crystals with few anions or none in our tests, it missed measured formation enthalpies by 0.05 eV per atom and volumes by 1.5% on average. Its competing phases and elements may have used one too. Put on one zero, their energies agreed within 0.13 meV per atom in nine of ten, but about one magnetic run in fifty ended in another state."}, "notes": ["A learned potential took the relaxation's first steps, and DFT finished it. No distortion of lower symmetry was looked for, except any that an order of spins or orbitals brings, so the crystal may be unstable against one.", "The hull is built from a list of measured and predicted phases of these elements, in the same method. Most of those were relaxed by a learned potential and then loosely by DFT, which in a few left the potential's cell as it was.", "The states at the Fermi level are averaged over about 0.1 eV.", "The formation energy is relative to bcc Ba, fcc Ca, hcp Zn and diamond Ge.", "Our list of phases has no other structure of this formula, so none was compared."], "structure": {"cell": {"a": 4.349, "c": 8.929}, "sites": [["Ba", "1a", 0, 0, 0], ["Ca", "1b", 0, 0, 0.5], ["Zn", "2d", "1/3", "2/3", 0.2829], ["Ge", "2d", "1/3", "2/3", 0.728]], "relaxed_in": "r²SCAN", "before_relaxation": {"source": "a calculated one from the Open Quantum Materials Database", "space_group": "P-3m1", "cell": {"a": 4.408, "c": 8.815}, "sites": [["Ba", "1a", 0, 0, 0], ["Ca", "1b", 0, 0, 0.5], ["Zn", "2d", "1/3", "2/3", 0.2852], ["Ge", "2d", "1/3", "2/3", 0.7262]]}}, "values": {"formation_energy_eV_per_atom": -0.61, "energy_above_hull_meV_per_atom": 0, "cohesive_energy_eV_per_atom": 3.08, "band_gap_eV": 0.0, "states_at_fermi_level_per_eV_per_atom": 0.16, "unenhanced_sommerfeld_coefficient_mJ_per_K2_per_mol_of_atoms": 0.37, "density_g_per_cm3": 5.15, "volume_Å3_per_atom": 24.37, "magnetic_order": "none", "dimensions_of_bonding": 3, "is_polar": false, "nearest_neighbours_Å": {"Zn–Ge": 2.51, "Ca–Zn": 3.17, "Ba–Ge": 3.49}, "neighbours": {"Ba": "6 Ge at 3.49 Å and 6 Zn at 3.56 Å", "Ca": "6 Zn at 3.17 Å and 6 Ge at 3.23 Å", "Zn": "3 Ge at 2.51 Å, 3 Ca at 3.17 Å and 3 Ba at 3.56 Å", "Ge": "3 Zn at 2.51 Å, 3 Ca at 3.23 Å and 3 Ba at 3.49 Å"}, "lowest_mixture_of_other_formulas": [{"formula": "BaZnGe", "space_group": "P6_3/mmc", "share_of_atoms": 0.5, "formation_energy_eV_per_atom": -0.596, "structure_is_from": "the Materials Project"}, {"formula": "CaZnGe", "space_group": "P6_3/mmc", "share_of_atoms": 0.5, "formation_energy_eV_per_atom": -0.624, "structure_is_from": "the Materials Project"}], "energy_above_that_mixture_meV_per_atom": 0}, "notes_on_the_results": {"notes": ["The relaxed crystal is itself among the listed phases, one from OQMD.", "No lower state came from starting with parallel spins.", "It has no gap, as the valence and conduction bands overlap, by at least 0.46 eV."]}, "run_times": {"relaxation_and_ground_state": ["The learned potential PET-MAD, first guess at the structure, which DFT may not use (6 atoms): 12 s on 4 vCPUs (AMD EPYC).", "r²SCAN single point, 5 runs (6 atoms): from 8 s (243 k-points, light settings) to 14 s (882 k-points) on 4 vCPUs (AMD EPYC), summing to 59 s.", "r²SCAN relaxation (6 atoms, 375 k-points, 5 steps): 18 s on 4 vCPUs (AMD EPYC).", "r²SCAN single point with band energies, 3 runs (6 atoms, 405 k-points): from 11 s (bands at 19 k-points) to 29 s (bands at 208 k-points) on 4 vCPUs (AMD EPYC), summing to 53 s.", "r²SCAN single point with band energies (6 atoms, 405 k-points, bands at 582 k-points): 12 s on 16 vCPUs (AMD EPYC).", "Together these used 13 vCPU-minutes."]}}